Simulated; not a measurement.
{"formula": "K2LiBP2O8", "space_group": "P2_1/c", "property": "relaxed structure and formation energy", "method": {"name": "r²SCAN", "program": "dft", "known_error": "On oxides and halides in our tests, it missed measured formation enthalpies by 0.07 eV per atom and volumes by 1% on average. Its competing phases and elements may have used any of our builds. Put on one zero, their energies agreed within 0.13 meV per atom in nine of ten, but about one magnetic run in fifty ended in another state."}, "notes": ["A learned potential took the relaxation's first steps, and DFT finished it. No distortion of lower symmetry was looked for, except any that an order of spins or orbitals brings, so the crystal may be unstable against one.", "The hull is built from a list of measured and predicted phases of these elements, in the same method. Most of those were relaxed by a learned potential and then loosely by DFT, which in a few left the potential's cell as it was.", "A label such as K1 counts that element's sites, in the structure's order.", "Our list of phases has no other structure of this formula, so none was compared.", "The gap in r²SCAN is typically 20 to 30% too narrow, by our tests."], "values": {"formation_energy_eV_per_atom": -2.533, "energy_above_hull_meV_per_atom": 0, "cohesive_energy_eV_per_atom": 5.32, "band_gap_eV": 6.23, "gap_is_direct": false, "least_direct_gap_eV": 6.24, "density_g_per_cm3": 2.63, "volume_Å3_per_atom": 12.87, "magnetic_order": "none", "dimensions_of_bonding": 3, "is_polar": false, "nearest_neighbours_Å": {"B–O": 1.46, "P–O": 1.5, "Li–O": 1.91, "K–O": 2.57}, "neighbours": {"K1": "10 O at 2.57 to 3.54 Å [3 more O at 3.71 to 3.80 Å]", "K2": "9 O at 2.70 to 3.06 Å and 1 Li at 3.00 Å", "Li": "4 O at 1.91 to 1.99 Å [LiO₄, with angles of 100 to 119°]", "B": "4 O (1 at 1.46, 2 at 1.47 and 1 at 1.48 Å)", "P1 and P2": "4 O at 1.50 to 1.59 Å", "O1": "1 P at 1.50 Å, 1 Li at 1.91 Å and 3 K (1 at 2.77, 1 at 2.86 and 1 at 3.06 Å)", "O2 and O5": "1 P at 1.51 Å, 1 Li at 1.94 to 1.99 Å and 2 K at 2.57 to 2.81 Å", "O3": "1 B at 1.48 Å, 1 P at 1.58 Å (B–O–P 126°) and 2 K at 2.99 and 3.02 Å", "O4": "1 P at 1.51 Å, 1 Li at 1.93 Å and 3 K (1 at 2.81, 1 at 2.88 and 1 at 3.47 Å)", "O6 and O7": "1 B at 1.46 to 1.47 Å, 1 P at 1.57 to 1.58 Å (B–O–P 134 to 140°) and 1 K at 2.74 to 2.95 Å", "O8": "1 B at 1.47 Å, 1 P at 1.59 Å (B–O–P 129°) and 2 K at 2.76 and 3.25 Å"}, "shortest_distances_of_other_pairs_Å": {"K–P": 3.36, "K–B": 3.48, "K–K": 3.6}, "lowest_mixture_of_other_formulas": [{"formula": "K2Li3BP4O14", "space_group": "Cmce", "share_of_atoms": 0.504, "formation_energy_eV_per_atom": -2.521, "structure_is_from": "the Materials Project"}, {"formula": "K3BP2O8", "space_group": "C2/c", "share_of_atoms": 0.235, "formation_energy_eV_per_atom": -2.492, "structure_is_by_analogy": true}, {"formula": "K3B4PO10", "space_group": "P-1", "share_of_atoms": 0.151, "formation_energy_eV_per_atom": -2.551, "structure_is_from": "OQMD"}, {"formula": "K3LiP2O7", "space_group": "C222_1", "share_of_atoms": 0.109, "formation_energy_eV_per_atom": -2.495, "structure_is_from": "the Materials Project"}], "energy_above_that_mixture_meV_per_atom": -18}, "measured": ["Measured on LiK2BP2O8 (monoclinic): density 2.632 g/cm³ (from X-ray cell)."], "structure": {"cell": {"a": 8.344, "b": 8.8, "c": 12.331, "beta": 127.24}, "sites": [["K", "4e", 0.062, 0.2231, 0.0879], ["K", "4e", 0.2745, 0.7245, 0.3213], ["Li", "4e", 0.1912, 0.0834, 0.8811], ["B", "4e", 0.4656, 0.5864, 0.1249], ["P", "4e", 0.2074, 0.077, 0.3914], ["P", "4e", 0.4714, 0.6057, 0.6713], ["O", "4e", 0.0647, 0.0069, 0.2525], ["O", "4e", 0.1275, 0.2177, 0.4135], ["O", "4e", 0.2618, 0.5499, 0], ["O", "4e", 0.2956, 0.5569, 0.53], ["O", "4e", 0.3234, 0.0714, 0.7904], ["O", "4e", 0.41, 0.1259, 0.4187], ["O", "4e", 0.4459, 0.5404, 0.7794], ["O", "4e", 0.4498, 0.7187, 0.1905]], "relaxed_in": "r²SCAN", "before_relaxation": {"source": "a calculated one from the Materials Project", "space_group": "P2_1/c", "cell": {"a": 8.324, "b": 8.799, "c": 12.311, "beta": 127.23}, "sites": [["K", "4e", 0.0624, 0.2231, 0.0884], ["K", "4e", 0.2746, 0.725, 0.3215], ["Li", "4e", 0.1903, 0.0828, 0.8799], ["B", "4e", 0.4661, 0.5866, 0.1253], ["P", "4e", 0.2072, 0.0774, 0.3917], ["P", "4e", 0.47, 0.6053, 0.6703], ["O", "4e", 0.0647, 0.0068, 0.2533], ["O", "4e", 0.1272, 0.2184, 0.4131], ["O", "4e", 0.2619, 0.5484, 0.0009], ["O", "4e", 0.2944, 0.5574, 0.5287], ["O", "4e", 0.3246, 0.071, 0.7912], ["O", "4e", 0.4097, 0.1256, 0.4188], ["O", "4e", 0.4437, 0.539, 0.7774], ["O", "4e", 0.4494, 0.7196, 0.1902]]}}, "notes_on_the_results": {"notes": ["Through its 4 O, Li shares corners with 4 P. Through its 4 O, B shares corners with 4 P. Through its 4 O, each P shares corners with 2 Li and 2 B. That count leaves out K.", "The formation energy is relative to bcc K, bcc Li, α-rhombohedral B, black P (measured enthalpies usually start from red P or else from white P, which lies higher) and O₂ molecules.", "The relaxed crystal is itself among the listed phases, one from the Materials Project, and the Materials Project or the COD lists a sample in its space group.", "No moments survive from a start with parallel spins.", "The band gap is indirect, from a point near k = (0.15, 0, −0.38) to Γ. At their nearest, the two edges' k-points lie 0.19 Å⁻¹ apart. The least direct gap lies at Γ. Here k is in the reciprocal axes of the conventional cell."]}, "run_times": {"relaxation_and_ground_state": ["The learned potential PET-MAD, first guess at the structure, which DFT may not use (56 atoms): 23 s on 4 vCPUs (AMD EPYC).", "r²SCAN single point, 2 runs (56 atoms): 16 s (54 k-points) and 18 s (18 k-points, spin-polarised) on 16 vCPUs (AMD EPYC).", "r²SCAN relaxation (56 atoms, 18 k-points, 7 steps): 15 s on 16 vCPUs (AMD EPYC).", "r²SCAN single point with band energies, 2 runs (56 atoms, 18 k-points): 17 s (bands at 15 k-points) and 29 s (bands at 45 k-points) on 16 vCPUs (AMD EPYC).", "Together these used 27 vCPU-minutes."]}}